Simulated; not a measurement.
{"formula": "TiFeP", "space_group": "P-62m", "property": "electric field gradients and quadrupole couplings", "method": {"name": "r²SCAN", "program": "dft", "known_error": "In our tests on 74 crystals, none a known magnet or with a U, 83 quadrupole couplings lay typically 10% from the measured ones, but small ones can be far off, and in four salts with nearly degenerate d orbitals Fe's Mössbauer splittings were mostly 1.6 to 3 times too large."}, "notes": ["The gradients are for atoms at rest. Vzz is the tensor's principal value of largest size. A coupling is the size of eQVzz/h, for the isotope's tabulated quadrupole moment Q (Stone, IAEA, INDC(NDS)-0833, 2021). A site's number counts its element's sites in the structure's order.", "The remaining notes are on the crystal's structure and ground state.", "r²SCAN can give a metal moments that are too large, or that the real one lacks, and can choose the wrong order."], "caution": "Some of these results are doubtful; see the notes after them.", "values": {"sites": {"Ti": {"Vzz_1e21_V_per_m2": 1.59, "asymmetry": 0.96, "Vzz_axis": "at right angles to c", "isotope": "49Ti", "quadrupole_coupling_size_MHz": 9.5, "highest_NQR_line_MHz": 1.83}, "Fe": {"Vzz_1e21_V_per_m2": 1.88, "asymmetry": 0.44}, "P1": {"Vzz_1e21_V_per_m2": 0.13, "asymmetry": 0.98}, "P2": {"Vzz_1e21_V_per_m2": -1.8, "asymmetry": 0.22}}}, "structure": {"cell": {"a": 6.195, "c": 3.384}, "sites": [["Ti", "3f", 0.4077, 0, 0], ["Fe", "3g", 0.7463, 0, 0.5], ["P", "1a", 0, 0, 0], ["P", "2d", "1/3", "2/3", 0.5]], "relaxed_in": "r²SCAN", "starting_structure": "a calculated one from the Materials Project"}, "ground_state": {"method": "r²SCAN", "program": "dft", "energy_above_hull_meV_per_atom": 0, "magnetic_order": "antiferromagnetic"}, "notes_on_the_results": {"notes": ["At Fe, P1 and P2, a coarser mesh of k-points may change the gradient by up to a quarter, or by 0.04 × 10²¹ V/m² where it is small.", "The gradients are those of the magnetic state, whose order, uneven filling of the orbitals or slight distortion can give a site a gradient or an asymmetry that the structure's symmetry forbids. Where it makes a site's atoms differ, the largest is given. Vzz runs from +1.51 to +1.59 at Ti and from −1.66 to +1.88 at Fe. An NQR line leaves out the hyperfine field of that order, which would split it.", "Where the asymmetry is near 1, Vzz's sign and axis say little.", "The remaining notes are on the crystal's structure and ground state.", "An estimate puts this formula's other structure higher. It rests on a stored DFT result in the DFT code's r²SCAN.", "A non-collinear magnetic order, of which none was calculated, is likely to be lower.", "In its magnetic order, a distortion shifts atoms by up to 0.02 Å, which is averaged out in the structure that is given."]}, "run_times": {"this_property": ["r²SCAN single point with electric field gradients, 2 runs (18 atoms, spin-polarised): 2.0 min (396 k-points) and 3.5 min (880 k-points) on 16 vCPUs (AMD EPYC)."]}}